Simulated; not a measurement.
{"formula": "Ni2RuZnC", "space_group": "P4/mmm", "property": "optical response and colour of a metal", "method": {"name": "r²SCAN", "program": "dft", "known_error": "In our tests on 21 metals, its reflectance near 633 nm missed the measured one by 4 percentage points in the median, but by 19 to 28 in copper, TiN and AuAl₂, and in an earlier test by 38 in VN."}, "notes": ["The spectrum is that of independent particles, without local fields or spin–orbit coupling. The free electrons' damping isn't calculated, but taken as 0.1 eV. The transitions between bands are smeared by 0.1 eV, and their lifetimes, which would smooth peaks and dips, are left out.", "A reflectance is a flat surface's at normal incidence, and the colour is that of its mirror reflection in daylight. They and ε are means over polarisations. The film is free-standing and has that mean ε, and the sunlight is AM1.5G. The sphere is far smaller than the wavelength, and a value for a range is a mean over photon energy.", "The lowest plasmon is taken as the first energy at which ε₁ rises through zero with an ε₂ under 2, or under 5 if that zero is sharp. The strongest peak of energy loss can lie far higher. Over 8 eV ε₁ often grazes zero, so the plasmon can be many eV wide, and another zero could have counted. Its energy hasn't been tested against measurement."], "structure": {"cell": {"a": 3.757, "c": 3.952}, "sites": [["Ni", "2e", 0, 0.5, 0.5], ["Ru", "1a", 0, 0, 0], ["Zn", "1c", 0.5, 0.5, 0], ["C", "1b", 0, 0, 0.5]], "relaxed_in": "r²SCAN", "starting_structure": "a calculated one from the Alexandria database"}, "values": {"unscreened_plasma_energy_of_free_electrons_eV": 1.89, "least_unscreened_plasma_energy_over_polarisations_eV": 1.77, "polarisation_of_plasmon_and_onset": "along c", "lowest_plasmon_eV": 16.46, "interband_onset_eV": null, "reflectance_percent": {"450 nm": 42, "550 nm": 58, "633 nm": 59, "650 nm": 59}, "permittivity_at_633_nm": {"ε1": -3.0, "ε2": 25}, "interband_ε2": {"0.5 eV": 83, "0.75 eV": 34, "1 eV": 23, "1.25 eV": 39, "1.5 eV": 32, "2 eV": 24, "3 eV": 8.0, "5 eV": 9.3}, "plasmonic_quality_−ε1/ε2_at_633_nm": 0.12, "colour_CIELAB": {"L*": 80, "a*": -2, "b*": 15, "C*": 15}, "sunlight_absorbed_by_an_opaque_piece_percent": 44, "daylight_through_a_10_nm_film_percent": 25, "width_of_hyperbolic_range_eV": 0.0, "absorption_of_a_small_sphere_in_water_um2_per_um3": {"400 to 700 nm": 20, "700 to 1350 nm": 4.0}, "mean_interband_ε2_from_800_to_2500_nm": 38}, "ground_state": {"method": "r²SCAN", "program": "dft", "energy_above_hull_meV_per_atom": 93, "magnetic_order": "none"}, "notes_on_the_results": {"notes": ["The free electrons' plasma energy is 1.89 eV (1.8 across c and 2.1 along c). The plasmon is given for light polarised along c, where the crystal conducts best. That polarisation's ε₁ first rises through zero at 0.13 eV, but with an ε₂ of 215 that is too damped to count as a plasmon. The lowest zero that is sharp, or has little loss, is the plasmon at 16.46 eV.", "Up to 8 eV, the mean ε₂ of the transitions between bands has local peaks of 41 at 1.3 eV, 12 at 4.4 eV and 12 at 6.1 eV. For light polarised along c, the ε₂ of the transitions between bands is already over 1 at 0.3 eV, the lowest energy that is looked at, so no onset is given. A clear window, in which it stays under 1 just above the plasmon, is looked for only where the plasmon lies under 5 eV.", "Between 0.5 and 5 eV, a small sphere of it in water absorbs with its most prominent peak at 3.04 eV, where its cross-section for each volume is 30 μm² per μm³ and ε is −1.4 + 6.8i for the polarisation that absorbs most. By 5 eV that cross-section has risen further, to 45. The sphere's plasmon needs ε₁ near −3.5 and a small ε₂.", "From 5.12 eV to 5.62 eV, ε₁ is negative for one polarisation and positive for another, and that is the widest of several such stretches. But to count as hyperbolic it has to be larger in size than ε₂ in both, and no such range is 0.05 eV wide. Within that stretch it comes nearest at 5.40 eV, where ε is 2.9 + 7.8i across c and −2.2 + 9.6i along c."]}, "run_times": {"this_property": ["r²SCAN single point with independent-particle optics (5 atoms, 1,008 k-points, 252-point k-mesh for the optics, 70 bands, k·p interpolation between the k-points): 62 s on 4 vCPUs (Intel Xeon)."]}}